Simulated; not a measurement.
{"material": "amorphous Sb₂₈Ge₂₄Te₂₆S₂₂", "family": "selector and phase-change alloys", "design": {"base": "Sb", "second": "Te", "second_percent": 26, "third": "S", "third_percent": 22, "fourth": "Ge", "fourth_percent": 24}, "nominal_atomic_percent": {"Ge": 24.0, "S": 22.0, "Sb": 28.0, "Te": 26.0}, "method": "A learned potential (a NEP) cooled 6 melts of about 100 atoms (starting temperature 1200 K) at 0.7 K/ps, under 0.3 GPa, and another, PET-MAD, annealed them. r²SCAN+rVV10 then relaxed each glass's atoms and volume at 0 K. The melts were cooled under a load, which was chosen to bring six trial glasses near their measured densities. So fast a quench leaves more disorder than a real glass has, and the composition may really crystallise or unmix. VASP then calculated the cells in r²SCAN+rVV10 at one k-point, without spin. A cell counts as relaxed if no force is over 0.15 eV/Å. A learned potential proposes how the ions follow a strain or a field, and directions in which it slides are pinned. That can leave one cell's modulus a fifth too high. The moduli are Voigt's averages, an upper bound. Neighbours are counted within 0.4 Å of the sum of their covalent radii but not across four-membered rings, and their means are over the atoms. The mean bond length averages each kind of bond's median. The formation energy is from the elements' crystals and molecules, whose runs had their own cutoff and k-meshes, with no correction. The electrons' responses are plain r²SCAN's. The spectrum is of independent electrons on a finer mesh, with the empty bands raised by HSE06's shift. Tauc's line is fitted where α is 100,000 to 400,000 per cm. The index is at 1550 nm, from that spectrum alone. The index leaves out the defects' absorption, below the Tauc gap or under 0.25 eV in r²SCAN. A nearly gapless cell's index can be a fifth from the others'.", "check_against_measurements": {"summary": "Against measurements on chalcogenide films and glasses, this method's mean error, and its root-mean-square error in a change, were: density 3% low and 4% (32 cases, and 1 with no value); Young's modulus 14% low and 20% (32 cases); index 7% high and 11% (18 cases); dielectric constant κ 4% high and 24% (8 cases, and 2 with no value); Tauc gap 22% low and 29% (27 cases). Over amorphous materials of all sorts, they were 1% high and 2% for 50 bond lengths, and 1% high and 13% for 53 coordination numbers. Between like materials the Tauc gap did no better than predicting no change. There were too few cases to judge dielectric constant κ. No formation energy or thermal conductivity was compared.", "properties": {"density": {"bar": "met", "least_change_taken_as_resolved": "10%"}, "Young's modulus": {"bar": "missed, with an error in a change of 20%, against a bar of 13% and 44% for predicting no change", "least_change_taken_as_resolved": "22%"}, "refractive index": {"bar": "missed, with an error in a change of 11%, against a bar of 3.5% and 22% for predicting no change", "least_change_taken_as_resolved": "13%"}, "mean bond length": {"bar": "missed, with an error in a change of 2.7% among films, against a bar of 2% and 22% for predicting no change", "least_change_taken_as_resolved": "4%"}, "mean coordination number": {"bar": "missed, with an error in a change of 13% (15% among films), against a bar of 10% and 69% for predicting no change", "least_change_taken_as_resolved": "17%"}}, "failed": {"Tauc gap, between like materials": "an error in a change of 29%, against a bar of 9% and 24% for predicting no change"}}, "remarks": ["Tauc's line is fitted to the cells' mean r²SCAN spectrum of independent electrons, raised by that much, where α is 100,000 to 400,000 cm⁻¹."], "caution": "Some of these results are doubtful; see the notes after them.", "density_g_per_cm3": {"mean": 5.038, "standard_error": 0.019, "cells": 6}, "youngs_modulus_gpa": {"mean": 25.639, "standard_error": 0.886, "cells": 6}, "refractive_index": {"mean": 4.346, "standard_error": 0.074, "cells": 4}, "static_dielectric_constant": {"mean": 27.023, "standard_error": 1.839, "cells": 3}, "tauc_gap_ev": {"mean": 0.633, "standard_error": 0.04, "cells": 4}, "mean_coordination": {"mean": 2.827, "standard_error": 0.011, "cells": 6}, "mean_bond_length_angstrom": {"mean": 2.641, "standard_error": 0.007, "cells": 6}, "formation_energy_ev_per_atom": {"mean": -0.039, "standard_error": 0.004, "cells": 6}, "reuss_lower_bound_on_youngs_modulus_gpa": 23.826, "neighbours": {"Ge": {"Ge": {"number": 0.5, "median_distance_angstrom": 2.543}, "S": {"number": 1.382, "median_distance_angstrom": 2.299}, "Sb": {"number": 0.528, "median_distance_angstrom": 2.714}, "Te": {"number": 1.167, "median_distance_angstrom": 2.698}}, "S": {"Ge": {"number": 1.508, "median_distance_angstrom": 2.299}, "Sb": {"number": 0.705, "median_distance_angstrom": 2.496}}, "Sb": {"Ge": {"number": 0.452, "median_distance_angstrom": 2.714}, "S": {"number": 0.554, "median_distance_angstrom": 2.496}, "Sb": {"number": 1.0, "median_distance_angstrom": 2.917}, "Te": {"number": 1.143, "median_distance_angstrom": 2.886}}, "Te": {"Ge": {"number": 1.077, "median_distance_angstrom": 2.698}, "Sb": {"number": 1.231, "median_distance_angstrom": 2.886}}}, "spectrum": {"note": "Near and below the gap it includes the defect states that so fast a quench leaves.", "photon_energy_ev": [0.1, 0.6, 1.1, 1.6, 2.1, 2.6, 3.1, 3.6], "epsilon_2": [0.0, 2.485, 6.418, 10.734, 13.916, 15.205, 15.304, 14.36]}, "notes_on_the_results": {"remarks": ["Cell 3 gave no response to a field. The electrons didn't reach self-consistency.", "Cell 1's response to a field is kept, but is doubtful. Its gap in r²SCAN is under 0.25 eV on the spectrum's finer mesh, and defect levels often inflate such a cell's ε∞, which here is 16.4.", "Where a cell's gap on that mesh is over 0.25 eV, ε∞ is 14.8, 14.9.", "HSE06's highest filled and lowest empty levels at Γ, which may be a defect's, lie 0.53, 0.62, 0.73, 0.95 eV apart in the cells. It puts the six levels on each side of the gap 0.29 eV further apart, on average, than r²SCAN does.", "The cells' own indices are 4.282, 4.250, 4.594, 4.298, and those cells' mean density is 5.046 g/cm³.", "These cells' mean spectrum absorbs at the index's wavelength (α is about 40,000 cm⁻¹), so that figure is the real part."]}, "run_times": ["melt and quench on a learned NEP in LAMMPS, and an anneal on PET-MAD-S 1.6, 6 runs (100 atoms): 959 to 1,276 s each on 4 vCPUs (AMD EPYC).", "r²SCAN+rVV10 relaxation in VASP, 6 runs (100 atoms): 801 to 1,742 s each on 16 vCPUs (AMD EPYC, Intel Xeon).", "r²SCAN response to a field in VASP, 3 runs (100 atoms): 1,562 to 3,584 s each on 16 vCPUs (AMD EPYC, Intel Xeon).", "r²SCAN+rVV10 force constants in VASP, 3 runs (100 atoms): 493 to 848 s each on 16 vCPUs (AMD EPYC, Intel Xeon).", "r²SCAN+rVV10 elastic constants in VASP, 6 runs (100 atoms): 999 to 1,289 s each on 16 vCPUs (AMD EPYC, Intel Xeon).", "HSE06 levels in VASP, 4 runs (100 atoms): 136 to 181 s each on 16 vCPUs (AMD EPYC, Intel Xeon).", "r²SCAN optical spectrum in VASP, 4 runs (100 atoms): 513 to 1,584 s each on 16 vCPUs (AMD EPYC).", "r²SCAN response to a field in VASP, with no result: 13,401 s on 16 vCPUs (AMD EPYC)."]}